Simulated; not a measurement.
{"formula": "La3SnO", "space_group": "Imm2", "property": "relaxed structure and formation energy", "method": {"name": "r²SCAN+rVV10", "program": "dft"}, "notes": ["A learned potential took the relaxation's first steps, and DFT finished it. No distortion of lower symmetry was looked for, except any that an order of spins or orbitals brings, so the crystal may be unstable against one.", "The values with spin–orbit coupling rest on a further run, with no atom moved and the spins started along c. All the others leave it out.", "The hull is built from a list of measured and predicted phases of these elements, in the same method. Most of those were relaxed by a learned potential and then loosely by DFT, which in a few left the potential's cell as it was.", "The states at the Fermi level are averaged over about 0.1 eV.", "A label such as La1 counts that element's sites, in the structure's order.", "The formation energy is relative to double hcp La, grey Sn and O₂ molecules."], "caution": "Some of these results are doubtful; see the notes after them.", "values": {"formation_energy_eV_per_atom": -1.637, "energy_above_hull_meV_per_atom": 86, "cohesive_energy_eV_per_atom": 5.44, "band_gap_eV": 0.0, "states_at_fermi_level_per_eV_per_atom": 0.82, "unenhanced_sommerfeld_coefficient_mJ_per_K2_per_mol_of_atoms": 1.94, "density_g_per_cm3": 6.57, "volume_Å3_per_atom": 27.88, "magnetic_order": "ferromagnetic", "kind_of_order_is_decided_in_this_method": false, "net_moment_μB_per_formula_unit": 0.16, "formation_energy_with_spin_orbit_eV_per_atom": -1.639, "band_gap_with_spin_orbit_eV": 0.0, "dimensions_of_bonding": 3, "is_polar": true, "nearest_neighbours_Å": {"La–O": 2.39, "La–Sn": 3.33}, "neighbours": {"La1": "2 O at 2.61 Å (174° apart), 2 Sn at 3.33 Å and 6 La (4 at 3.51 and 2 at 3.63 Å)", "La2": "2 O at 2.41 Å (127° apart), 2 Sn at 3.46 Å and 6 La (4 at 3.51 and 2 at 3.77 Å)", "La3": "1 O at 2.39 Å, 4 Sn at 3.39 Å and 4 La (2 at 3.63 and 2 at 3.77 Å)", "Sn": "8 La (2 at 3.33, 4 at 3.39 and 2 at 3.46 Å)", "O": "5 La (1 at 2.39, 2 at 2.41 and 2 at 2.61 Å) [OLa₅ trigonal bipyramid]"}, "lowest_mixture_of_other_formulas": [{"formula": "La5Sn3O", "space_group": "I4/mcm", "share_of_atoms": 0.36, "formation_energy_eV_per_atom": -1.453, "structure_is_by_analogy": true}, {"formula": "LaO", "space_group": "Fm-3m", "share_of_atoms": 0.32, "formation_energy_eV_per_atom": -3.13, "structure_is_from": "the Materials Project"}, {"formula": "La3Sn", "space_group": "Pm-3m", "share_of_atoms": 0.32, "formation_energy_eV_per_atom": -0.581, "structure_is_from": "the Materials Project"}], "energy_above_that_mixture_meV_per_atom": 73}, "structure": {"cell": {"a": 4.325, "b": 5.219, "c": 12.352}, "sites": [["La", "2a", 0, 0, 0], ["La", "2a", 0, 0, 0.4246], ["La", "2b", 0, 0.5, 0.2048], ["Sn", "2b", 0, 0.5, 0.7055], ["O", "2b", 0, 0.5, 0.0114]], "relaxed_in": "r²SCAN+rVV10", "before_relaxation": {"source": "a calculated one from the Alexandria database", "space_group": "Imm2", "cell": {"a": 4.325, "b": 5.277, "c": 12.405}, "sites": [["La", "2a", 0, 0, 0], ["La", "2a", 0, 0, 0.4257], ["La", "2b", 0, 0.5, 0.2048], ["Sn", "2b", 0, 0.5, 0.7067], ["O", "2b", 0, 0.5, 0.0123]]}}, "notes_on_the_results": {"notes": ["Its moments are too faint for the states to be ranked, so the kind of order isn't decided.", "The crystal lies 86 meV per atom above another structure of this formula, one from Alexandria in space group Pm-3m. That structure has a formation energy of −1.724 eV per atom and 25.6 Å³ per atom, and is listed with 5 atoms in its primitive cell. On its own mesh of k-points, that structure's gap is zero in r²SCAN+rVV10.", "DFT often gives a metal weak moments that the real one lacks, so this one's may not be real.", "Its states at the Fermi level have no value with spin–orbit coupling, since the ground state and the further runs with it and without it don't all have the same net moment, which may or may not be the coupling's doing."], "on_the_method": {"known_error": "On compounds with a large volume per atom in our tests, it missed measured formation enthalpies by 0.06 eV per atom and volumes by 1.7% on average. Its competing phases and elements may have used any of our builds. Put on one zero, their energies agreed within 0.13 meV per atom in nine of ten, but about one magnetic run in fifty ended in another state."}}, "run_times": {"relaxation_and_ground_state": ["The learned potential PET-MAD, first guess at the structure, which DFT may not use (5 atoms): 11 s on 4 vCPUs (Intel Xeon).", "r²SCAN+rVV10 single point, 8 runs (5 atoms): from 9 s (240 k-points, light settings) to 27 s (256 k-points, spin-polarised, light settings) on 4 vCPUs (AMD EPYC), summing to 2.4 min.", "r²SCAN+rVV10 single point, 4 runs (spin-polarised): from 9 s (10 atoms, 120 k-points, light settings) to 19 s (5 atoms, 648 k-points) on 16 vCPUs (AMD EPYC), summing to 59 s.", "r²SCAN+rVV10 relaxation, 2 runs (5 atoms, 320 k-points, spin-polarised, 6 steps): 26 to 27 s each on 16 vCPUs (AMD EPYC).", "r²SCAN+rVV10 single point with band energies (5 atoms, 648 k-points, bands at 249 k-points, spin-polarised): 47 s on 16 vCPUs (AMD EPYC).", "r²SCAN+rVV10 single point with density of states (5 atoms, 144 k-points, 1,152-point k-mesh for the density of states, spin-polarised): 14 s on 16 vCPUs (AMD EPYC).", "r²SCAN+rVV10+SOC single point with density of states (5 atoms, 144 k-points, 1,152-point k-mesh for the density of states): 45 s on 16 vCPUs (AMD EPYC).", "Together these used 69 vCPU-minutes."]}}